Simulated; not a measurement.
{"material": "P6₂22 NbSi₂(0001) on P-3m1 Ta₂C(0001)", "family": "joints between two conductors", "design": {"substrate": "Ta2C", "film": "NbSi2", "fit": 1}, "method": "One abrupt interface between two stoichiometric slabs in vacuum, at 0 K, with the film strained to the substrate. Indices are on the axes of each space group's standard setting. Each crystal was relaxed beforehand in r²SCAN+rVV10 in VASP. The learned potential PET-MAD ranked its faces and endings, and with D3 chose the arrangement, and but for magnetic metals and some other magnets set the film's thinning and inner displacements and each slab's far face, which DFT holds as they are. r²SCAN+rVV10 in our DFT code (PAW, 480 eV, dipole correction) relaxed up to 6 Å on each side of the interface, and the same atoms of each slab alone, for up to three pairs of endings. The values are those of the pair with the highest work of separation less the cost of its two cuts, which is the potential's less what the bare slabs gain in DFT.", "check_against_measurements": {"summary": "The works were compared with published values for 30 pairs. The 6 pairs of solid elements, whose values rest on estimated surface energies, were 0.27 J/m² off (root mean square), but the 24 of a metal on a carbide, nitride or boride, mostly measured as liquid drops and then raised by 28% (the median by which the solid metals' calculated surface energies exceed their liquids' measured surface tensions), were 1.3 J/m² too high on average, and their differences hardly beat predicting none (1.15 against 1.26 J/m²). The work functions of 41 faces, nearly all of elements, were 0.31 eV off, and 0.11 eV too low on average. Works between other compounds, and the distance, are unchecked. About a fifth of the library was added after this comparison: most of its magnets, ordered alloys and semimetals, every crystal of over 24 atoms, and those with Pr, Nd or a noble gas.", "properties": {"work of separation": {"bar": "missed, with an error in a change of 1.18 J/m², against a bar of 0.45 and 1.44 for predicting no change", "least_change_taken_as_resolved": "1.45 J/m²"}, "contact potential": {"bar": "missed, with an error in a change of 0.41 eV, against a bar of 0.30 and 0.82 for predicting no change", "least_change_taken_as_resolved": "0.45 eV"}}}, "warnings": ["Nothing tests how far the two crystals would react in time, or whether this interface could be grown. Other faces, endings or oxygen contents can give very different values."], "substrate": {"formula": "Ta2C", "space_group": "P-3m1", "lattice_lengths_A": [3.103, 3.103, 4.935], "face": "(0001)", "cells_in_the_ending": 1, "outer_planes_before_relaxing": "Ta, C at 1.3 Å, Ta at 2.5 Å", "on_the_relaxed_bare_face": "each element's outermost atom lies at a depth of 0.0 Å for Ta and 1.2 Å for C", "bare_work_function_eV": 5.05}, "film": {"formula": "NbSi2", "space_group": "P6_222", "lattice_lengths_A": [4.785, 4.785, 6.576], "face": "(0001)", "cells_in_the_ending": 1, "outer_planes_before_relaxing": "NbSi₂, NbSi₂ at 2.2 Å", "on_the_relaxed_bare_face": "each element's outermost atom lies at a depth of 0.0 Å for Si and 0.0 Å for Nb", "note": "The lattice lengths are the unstrained crystal's, and the bare levels the strained film's.", "bare_work_function_eV": 4.0}, "fit": "3 cells of NbSi₂(0001) on 7 of Ta₂C(0001), with [01-10] along [5-4-10], in 58.4 Å² and 117 atoms; the film is strained by −0.9% and −0.9% in the plane and +0.5% along its normal", "values": {"work_of_separation_J_per_m2": 5.08, "shortest_distance_across_A": 2.54, "contact_potential_eV": -1.04}, "standard_errors": {}, "definitions": {"work_of_separation_J_per_m2": "The energy to part the interface into two relaxed slabs, with the film still strained.", "shortest_distance_across_A": "The shortest distance between an atom of the substrate and one of the film.", "contact_potential_eV": "The film's work function less the substrate's, on the bare faces that join."}, "search": ["the learned potential PET-MAD, with D3's dispersion, relaxed 32 placings, and has a work of separation of 5.43 J/m² for this one", "Ta₂C ends, before relaxing and in one cell of its face, in Ta, C at 1.3 Å, Ta at 2.5 Å", "NbSi₂ ends, before relaxing and in one cell of its face, in NbSi₂, NbSi₂ at 2.2 Å", "NbSi₂ is chiral, and the search may have laid it in either hand"], "other_endings": [], "bonding": "shortest distance across 2.54 Å (Si–Ta, the film's atom first); contacts within 1.17 times their covalent radii and 0.7 Å of both atoms' shortest: Si–Ta 22.3 per nm² at 2.54–2.98 Å, Nb–Ta 10.3 per nm² at 2.73–3.10 Å", "structure": {"cell_A": [[-1.551, 8.061, 0.0], [-6.205, -5.374, 0.0], [0.0, 0.0, 40.32]], "symbols": "Ta C Ta Ta C Ta Ta C Ta Ta C Ta Ta C Ta Ta C Ta Ta C Ta Ta C Ta Ta C Ta Ta C Ta Ta C Ta Ta C Ta Ta C Ta Ta C Ta Ta C Ta Ta C Ta Ta C Ta Ta C Ta Ta C Ta Ta C Ta Ta C Ta Nb Si Si Nb Si Si Nb Si Si Nb Si Si Nb Si Si Nb Si Si Nb Si Si Nb Si Si Nb Si Si Nb Si Si Nb Si Si Nb Si Si Nb Si Si Nb Si Si Nb Si Si Nb Si Si Nb Si Si Nb Si Si", "substrate_atoms": 63, "positions_from_the_learned_potential_A": [[-3.1, -1.79, 7.33], [-4.65, -2.68, 8.6], [-4.65, -0.89, 9.85], [-3.1, -1.79, 12.26], [-4.65, -2.69, 13.51], [-4.65, -0.9, 14.77], [-3.1, -1.78, 17.16], [-4.65, -2.69, 18.34], [-4.6, -0.95, 19.64], [-4.65, 0.9, 7.33], [-6.2, 0.0, 8.6], [-6.2, 1.8, 9.85], [-4.65, 0.9, 12.26], [-6.21, -0.0, 13.51], [-6.21, 1.79, 14.77], [-4.65, 0.91, 17.2], [-6.19, -0.0, 18.43], [-6.27, 1.77, 19.73], [-1.55, 0.9, 7.33], [-3.1, 0.0, 8.6], [-3.1, 1.8, 9.85], [-1.55, 0.9, 12.26], [-3.1, -0.0, 13.51], [-3.1, 1.79, 14.77], [-1.56, 0.9, 17.18], [-3.09, 0.01, 18.44], [-3.1, 1.8, 19.74], [-3.1, 3.59, 7.33], [-4.65, 2.69, 8.6], [-4.65, 4.48, 9.85], [-3.1, 3.58, 12.26], [-4.65, 2.69, 13.51], [-4.65, 4.48, 14.77], [-3.11, 3.58, 17.2], [-4.66, 2.67, 18.46], [-4.73, 4.45, 19.66], [-6.2, 3.59, 7.33], [-6.2, -5.37, 8.6], [-6.2, -3.58, 9.85], [-6.21, 3.58, 12.26], [0.0, 0.0, 13.51], [-6.21, -3.58, 14.77], [-6.2, 3.57, 17.16], [-6.21, -5.35, 18.41], [-6.2, -3.51, 19.63], [-6.2, -1.79, 7.33], [-1.55, 2.69, 8.6], [-1.55, 4.48, 9.85], [-6.21, -1.79, 12.26], [-1.55, 2.69, 13.51], [-1.55, 4.48, 14.77], [-6.23, -1.78, 17.16], [-1.57, 2.71, 18.45], [-1.54, 4.55, 19.72], [-1.55, 6.27, 7.33], [-3.1, 5.38, 8.6], [-1.55, -0.89, 9.85], [-1.55, 6.27, 12.26], [-3.1, 5.37, 13.51], [-1.55, -0.9, 14.77], [-1.55, 6.27, 17.17], [-3.13, 5.36, 18.42], [-1.51, -0.92, 19.67], [-6.74, 1.78, 32.93], [-2.6, 5.32, 32.98], [-1.56, 0.04, 32.99], [-2.86, 6.71, 30.77], [-6.95, 3.17, 30.79], [-4.98, 4.88, 30.79], [-3.64, 4.47, 28.6], [-1.55, 6.21, 28.6], [-2.62, -0.85, 28.6], [-6.74, 1.78, 26.41], [-2.55, 5.35, 26.39], [-1.62, -0.01, 26.42], [-2.86, 6.71, 24.18], [-6.93, 3.18, 24.2], [-4.96, 4.88, 24.21], [-3.53, 4.46, 22.09], [-1.55, 6.25, 21.86], [-2.76, -0.89, 21.92], [-2.08, 2.68, 32.93], [-4.15, 0.84, 32.98], [-4.66, 3.63, 32.99], [-4.41, 2.23, 30.77], [-2.29, 4.06, 30.79], [-6.53, 0.4, 30.79], [-5.19, -0.01, 28.6], [-3.1, 1.73, 28.6], [-5.72, 2.74, 28.6], [-2.08, 2.68, 26.41], [-4.09, 0.85, 26.42], [-4.73, 3.62, 26.43], [-4.43, 2.25, 24.29], [-2.27, 4.05, 24.23], [-6.53, 0.41, 24.22], [-5.22, 0.09, 22.07], [-3.08, 1.77, 22.28], [-5.61, 2.82, 21.97], [-3.63, -1.8, 32.93], [-5.7, -3.63, 32.98], [-6.21, -0.85, 32.99], [-5.96, -2.25, 30.77], [-3.84, -0.42, 30.79], [-1.87, 1.3, 30.79], [-0.53, 0.89, 28.6], [-4.65, -2.75, 28.6], [-1.07, 3.63, 28.6], [-3.64, -1.8, 26.4], [-5.65, -3.61, 26.4], [-6.28, -0.88, 26.39], [-5.94, -2.25, 24.19], [-3.87, -0.4, 24.23], [-1.85, 1.27, 24.29], [-0.59, 0.78, 22.07], [-4.7, -2.68, 21.82], [-1.0, 3.39, 21.92]], "relaxed_positions_A": [[-3.1, -1.79, 7.33], [-4.65, -2.68, 8.6], [-4.65, -0.89, 9.85], [-3.1, -1.79, 12.26], [-4.65, -2.69, 13.51], [-4.65, -0.9, 14.77], [-3.09, -1.78, 17.19], [-4.65, -2.68, 18.35], [-4.61, -0.95, 19.67], [-4.65, 0.9, 7.33], [-6.2, 0.0, 8.6], [-6.2, 1.8, 9.85], [-4.65, 0.9, 12.26], [-6.21, 0.0, 13.51], [-6.21, 1.79, 14.77], [-4.65, 0.9, 17.22], [-6.18, -0.01, 18.44], [-6.25, 1.78, 19.74], [-1.55, 0.9, 7.33], [-3.1, 0.0, 8.6], [-3.1, 1.8, 9.85], [-1.55, 0.9, 12.26], [-3.1, 0.0, 13.51], [-3.1, 1.79, 14.77], [-1.56, 0.9, 17.2], [-3.09, 0.01, 18.46], [-3.1, 1.8, 19.77], [-3.1, 3.59, 7.33], [-4.65, 2.69, 8.6], [-4.65, 4.48, 9.85], [-3.1, 3.58, 12.26], [-4.65, 2.69, 13.51], [-4.65, 4.48, 14.77], [-3.1, 3.58, 17.23], [-4.65, 2.67, 18.47], [-4.72, 4.45, 19.67], [-6.2, 3.59, 7.33], [-6.2, -5.37, 8.6], [-6.2, -3.58, 9.85], [-6.21, 3.58, 12.26], [0.0, 0.0, 13.51], [-6.21, -3.58, 14.77], [-6.19, 3.57, 17.19], [-6.2, -5.35, 18.42], [-6.19, -3.53, 19.64], [-6.2, -1.79, 7.33], [-1.55, 2.69, 8.6], [-1.55, 4.48, 9.85], [-6.21, -1.79, 12.26], [-1.55, 2.69, 13.51], [-1.55, 4.48, 14.77], [-6.22, -1.78, 17.19], [-1.56, 2.7, 18.46], [-1.54, 4.54, 19.75], [-1.55, 6.27, 7.33], [-3.1, 5.38, 8.6], [-1.55, -0.89, 9.85], [-1.55, 6.27, 12.26], [-3.1, 5.37, 13.51], [-1.55, -0.9, 14.77], [-1.55, 6.26, 17.19], [-3.13, 5.36, 18.44], [-1.52, -0.92, 19.68], [-6.74, 1.77, 33.02], [-2.61, 5.31, 33.07], [-1.56, 0.03, 33.08], [-2.86, 6.7, 30.86], [-6.95, 3.16, 30.88], [-4.98, 4.87, 30.88], [-3.64, 4.46, 28.69], [-1.56, 6.2, 28.68], [-2.63, -0.85, 28.69], [-6.74, 1.77, 26.49], [-2.56, 5.34, 26.47], [-1.62, -0.02, 26.49], [-2.87, 6.69, 24.24], [-6.94, 3.18, 24.26], [-4.97, 4.87, 24.26], [-3.51, 4.46, 22.12], [-1.57, 6.28, 21.88], [-2.76, -0.9, 21.96], [-2.09, 2.67, 33.02], [-4.16, 0.83, 33.07], [-4.66, 3.62, 33.08], [-4.42, 2.22, 30.86], [-2.3, 4.05, 30.88], [-6.53, 0.39, 30.88], [-5.19, -0.02, 28.69], [-3.11, 1.72, 28.68], [-5.73, 2.73, 28.69], [-2.09, 2.67, 26.49], [-4.1, 0.85, 26.5], [-4.73, 3.6, 26.5], [-4.44, 2.24, 24.33], [-2.29, 4.05, 24.3], [-6.55, 0.39, 24.28], [-5.22, 0.12, 22.13], [-3.07, 1.78, 22.31], [-5.63, 2.84, 22.01], [-3.64, -1.81, 33.02], [-5.71, -3.64, 33.07], [-6.22, -0.86, 33.08], [-5.97, -2.26, 30.86], [-3.85, -0.43, 30.88], [-1.88, 1.29, 30.88], [-0.54, 0.88, 28.69], [-4.66, -2.76, 28.68], [-1.08, 3.62, 28.69], [-3.65, -1.81, 26.49], [-5.66, -3.62, 26.47], [-6.28, -0.89, 26.47], [-5.95, -2.25, 24.25], [-3.87, -0.41, 24.29], [-1.85, 1.25, 24.34], [-0.6, 0.78, 22.11], [-4.7, -2.7, 21.88], [-0.99, 3.37, 21.95]], "largest_force_eV_per_A": 0.024}, "run_times": ["structure search with the learned potential PET-MAD and D3 (117 atoms): 211 s on 16 vCPUs (AMD EPYC).", "r²SCAN+rVV10 relaxation of a slab in our DFT code, 3 runs (54 to 117 atoms): 38 to 161 s each on 16 vCPUs (AMD EPYC, Intel Xeon).", "r²SCAN+rVV10 single point of a slab in our DFT code, 3 runs (54 to 117 atoms): 53 to 288 s each on 16 vCPUs (AMD EPYC)."]}